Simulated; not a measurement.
{"formula": "ReIn2H5", "space_group": "I4mm", "property": "relaxed structure and formation energy", "method": {"name": "r²SCAN+rVV10", "program": "our DFT code", "known_error": "On layered crystals in our tests, it missed measured formation enthalpies by 0.08 eV per atom and volumes by 1.9% on average. Its competing phases and elements may have used any of our builds. Put on one zero, their energies agreed within 0.13 meV per atom in nine of ten, but about one magnetic run in fifty ended in another state."}, "notes": ["A learned potential took the relaxation's first steps, and DFT finished it. No distortion of lower symmetry was looked for, except any that an order of spins or orbitals brings, so the crystal may be unstable against one.", "The values with spin–orbit coupling rest on a further run, with no atom moved. All the others leave it out. In our tests on six compounds, our DFT code and VASP differed by 0.01 eV per atom on average in the coupling's effect on the formation energy.", "The hull is built from a list of measured and predicted phases of these elements, in the same method. Most of those were relaxed by a learned potential and then loosely by DFT, which in a few left the potential's cell as it was.", "In our tests the cohesive energies of 22 transition metals missed by 0.4 eV per atom on average, and a compound carries its elements' errors in proportion.", "The formation energy leaves out zero-point energy, which matters with so much hydrogen.", "A label such as H1 counts that element's sites, in the structure's order.", "The formation energy is relative to hcp Re, fcc In and H₂ molecules.", "Our list of phases has no other structure of this formula, so none was compared.", "The gap in r²SCAN+rVV10 is typically 20 to 30% too narrow, by our tests."], "values": {"formation_energy_eV_per_atom": 0.042, "energy_above_hull_meV_per_atom": 45, "cohesive_energy_eV_per_atom": 3.08, "band_gap_eV": 1.28, "gap_is_direct": false, "least_direct_gap_eV": 1.7, "density_g_per_cm3": 6.53, "volume_Å3_per_atom": 13.38, "magnetic_order": "none", "formation_energy_with_spin_orbit_eV_per_atom": 0.052, "band_gap_with_spin_orbit_eV": 1.28, "least_direct_gap_with_spin_orbit_eV": 1.62, "dimensions_of_bonding": 2, "is_polar": true, "nearest_neighbours_Å": {"Re–H": 1.67, "In–H": 2.51}, "neighbours": {"Re": "5 H (1 at 1.67 and 4 at 1.69 Å) and 4 In at 2.67 Å", "In": "6 H (4 at 2.51 and 2 at 2.75 Å) and 2 Re at 2.67 Å (Re–In–Re 150°)", "H1": "1 Re at 1.67 Å and 4 In at 2.75 Å", "H2": "1 Re at 1.69 Å and 2 In at 2.51 Å"}, "shortest_distances_of_other_pairs_Å": {"In–In": 3.64}, "lowest_mixture_of_other_formulas": [{"formula": "H2", "space_group": "I4/mmm", "share_of_atoms": 0.609, "formation_energy_eV_per_atom": -0.004, "structure_is_from": "the Materials Project"}, {"formula": "In", "share_of_atoms": 0.25}, {"formula": "Re8H", "space_group": "P-3m1", "share_of_atoms": 0.141, "formation_energy_eV_per_atom": -0.003, "structure_is_from": "Alexandria"}], "energy_above_that_mixture_meV_per_atom": 45}, "structure": {"cell": {"a": 5.148, "c": 8.077}, "sites": [["Re", "2a", 0, 0, 0], ["In", "4b", 0, 0.5, 0.0861], ["H", "2a", 0, 0, 0.2066], ["H", "8c", 0.1899, 0.1899, 0.879]], "relaxed_in": "r²SCAN+rVV10", "before_relaxation": {"source": "a calculated one from the Alexandria database", "space_group": "I4mm", "cell": {"a": 5.186, "c": 8.09}, "sites": [["Re", "2a", 0, 0, 0], ["In", "4b", 0, 0.5, 0.0866], ["H", "2a", 0, 0, 0.2082], ["H", "8c", 0.1897, 0.1897, 0.8778]]}}, "notes_on_the_results": {"notes": ["Through its 5 H, Re shares faces with 4 In. Through its 6 H, In shares faces with 2 Re, edges with 4 In, and corners with 2 In (In–H–In 139°).", "The strongest bonds, judged by their lengths, form layers, and the shortest contact between those is H–H at 2.65 Å.", "No moments survive from a start with parallel spins.", "The band gap is indirect, from a point near k = (0.42, 0, 0.02) to Γ. The least direct gap lies at Γ. Here k is in the reciprocal axes of the conventional cell."]}, "run_times": {"relaxation_and_ground_state": ["The learned potential PET-MAD, first guess at the structure, which DFT may not use (8 atoms): 14 s on 4 vCPUs (Intel Xeon).", "Our DFT code, r²SCAN+rVV10 single point, 2 runs (8 atoms): 5 s (75 k-points) and 8 s (5×5×5 k-mesh, spin-polarised) on 4 vCPUs (Intel Xeon).", "Our DFT code, r²SCAN+rVV10 relaxation (8 atoms, 5×5×5 k-mesh, 9 steps): 12 s on 4 vCPUs (Intel Xeon).", "Our DFT code, r²SCAN+rVV10 relaxation (8 atoms, 7×7×7 k-mesh, 5 steps): 8 s on 16 vCPUs (Intel Xeon).", "Our DFT code, r²SCAN+rVV10 single point with band energies, 3 runs (8 atoms, 5×5×5 k-mesh): from 6 s (bands at 14 k-points) to 8 s (bands at 60 k-points) on 4 vCPUs (Intel Xeon), summing to 20 s.", "Our DFT code, r²SCAN+rVV10+SOC single point with band energies (8 atoms, 75 k-points, bands at 10 k-points): 10 s on 4 vCPUs (Intel Xeon).", "Together these used 6.7 vCPU-minutes."]}}